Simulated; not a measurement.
{"series": "Capture at the levels of Sb_N in wurtzite GaN", "what_changes": "the charge", "about": "These values are gathered from the members' own records, and the series may have further members that aren't given here. A pair of members is compared in the methods that have both. The methods disagree on it if two put it in opposite orders, each by more than any stated margin, and it's otherwise too close to tell if one is within that margin. Signs are counted likewise. A percentage is null where the mean size is within the margin. Agreement between methods doesn't show that they're right.", "quantities": [{"quantity": "the level above the valence band, in eV", "methods_and_checks": ["DFT, in supercells of 120 to 224 sites, with the screened hybrid HSE06, r²SCAN with 1/ε∞ of exact exchange (DD-r²SCAN), the middle-range hybrid HISS and plain r²SCAN. Each has its own band edges and its own curves, along the line between the two charges' minima. A small v is a vacancy. HSE06's levels passed their lab check, missing 55 measured ones, mostly in Si, Ge and GaN, by 0.13 eV on average (10% of the gap), while HISS's and r²SCAN's failed it. HSE06's differences within a host missed by 0.14 eV, nearly their own mean size, its only three in oxides were about 0.4 eV too shallow, and no gate oxide or silicon nitride was checked."], "members": [{"member": "(+3/+2)", "note": "Its own record has further notes. It's outside the gap in r²SCAN.", "HSE06": 0.2, "HISS": 0.53}, {"member": "(+2/+1)", "note": "Its own record has further notes.", "HSE06": 0.54, "DD-r²SCAN": 0.75, "HISS": 0.77}, {"member": "(+1/0)", "HSE06": 0.96, "DD-r²SCAN": 1.18, "HISS": 1.22, "r²SCAN": 0.56}]}, {"quantity": "the mean of the two charges' relaxation energies, in eV", "methods_and_checks": ["DFT, in supercells of 120 to 224 sites, with the screened hybrid HSE06, r²SCAN with 1/ε∞ of exact exchange (DD-r²SCAN), the middle-range hybrid HISS and plain r²SCAN. Each has its own band edges and its own curves, along the line between the two charges' minima. A small v is a vacancy. These missed their lab check: 20 in HSE06, mostly in GaN, were too large by 0.17 eV on average (53% of their mean), as an offset and not a factor, though changes within a host were good to 28%."], "members": [{"member": "(+3/+2)", "note": "Its own record has further notes. r²SCAN's rests on an extended curve.", "HSE06": 1.33, "DD-r²SCAN": 1.33, "HISS": 1.55, "r²SCAN": 1.09}, {"member": "(+2/+1)", "note": "Its own record has further notes.", "HSE06": 0.49, "DD-r²SCAN": 0.5, "HISS": 0.55, "r²SCAN": 0.4}, {"member": "(+1/0)", "HSE06": 0.5, "DD-r²SCAN": 0.51, "HISS": 0.56, "r²SCAN": 0.42}], "agreement": {"margin": 0.03, "all methods": {"on_each_member's_sign": {"disagree": 0}, "on_each_pair's_order": {"disagree": 0}}, "DD-r²SCAN against HSE06": {"on_each_member's_sign": {"disagree": 0}, "on_each_pair's_order": {"disagree": 0}, "mean_difference": 0.00667, "mean_absolute_difference_as_percent_of_the_mean_size": 0.9, "mean_absolute_difference_in_changes_between_members_as_percent_of_their_mean_size": 1.2}, "HISS against HSE06": {"on_each_member's_sign": {"disagree": 0}, "on_each_pair's_order": {"disagree": 0}, "mean_difference": 0.113, "mean_absolute_difference_as_percent_of_the_mean_size": 14.7, "mean_absolute_difference_in_changes_between_members_as_percent_of_their_mean_size": 19.0}, "r²SCAN against HSE06": {"on_each_member's_sign": {"disagree": 0}, "on_each_pair's_order": {"disagree": 0}, "mean_difference": -0.137, "mean_absolute_difference_as_percent_of_the_mean_size": 17.7, "mean_absolute_difference_in_changes_between_members_as_percent_of_their_mean_size": 19.0}}}, {"quantity": "the classical barrier to capturing an electron, in eV, where the level is in the gap and the curves give one under 2.5", "methods_and_checks": ["DFT, in supercells of 120 to 224 sites, with the screened hybrid HSE06, r²SCAN with 1/ε∞ of exact exchange (DD-r²SCAN), the middle-range hybrid HISS and plain r²SCAN. Each has its own band edges and its own curves, along the line between the two charges' minima. A small v is a vacancy. These missed their lab check: half of 16 in HSE06 were 0.12 to 2.3 eV where the measured activation energy is under 0.09, so a high one doesn't show that the real capture is slow."], "members": [{"member": "(+3/+2)", "note": "Its own record has further notes. HSE06's rests on an extended curve."}, {"member": "(+2/+1)", "note": "Its own record has further notes. HSE06's, DD-r²SCAN's and r²SCAN's rest on an extended curve."}, {"member": "(+1/0)"}]}, {"quantity": "the classical barrier to capturing a hole, in eV, where the level is in the gap and the curves give one under 2.5", "methods_and_checks": ["DFT, in supercells of 120 to 224 sites, with the screened hybrid HSE06, r²SCAN with 1/ε∞ of exact exchange (DD-r²SCAN), the middle-range hybrid HISS and plain r²SCAN. Each has its own band edges and its own curves, along the line between the two charges' minima. A small v is a vacancy. These missed their lab check: half of 16 in HSE06 were 0.12 to 2.3 eV where the measured activation energy is under 0.09, so a high one doesn't show that the real capture is slow."], "members": [{"member": "(+3/+2)", "note": "Its own record has further notes."}, {"member": "(+2/+1)", "note": "Its own record has further notes. HSE06's, DD-r²SCAN's and HISS's rest on an extended curve.", "HSE06": 0.0, "DD-r²SCAN": 0.05, "HISS": 0.03, "r²SCAN": 0.04}, {"member": "(+1/0)", "note": "HSE06's, DD-r²SCAN's, HISS's and r²SCAN's rest on an extended curve.", "r²SCAN": 0.02}]}]}